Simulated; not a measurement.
{"formula": "Au5In4Sn", "space_group": "I4/m", "property": "Bader charges", "method": {"name": "r²SCAN, with Bader's analysis of the density", "program": "our DFT code", "known_error": "In our tests on over 100 crystals, our DFT code's and VASP's mean charges of an element differed by 0.01 e in the median, and by about 0.3 e at most, in perchlorates, where our DFT code's match a calculation with all the electrons."}, "notes": ["A Bader charge is not an oxidation state: in a salt it's usually smaller, and in an alloy it also counts how the atoms share the space.", "Our own script averages the atoms' charges, and gives any maximum of the density on a bond between two like atoms of a non-metal or metalloid to those atoms.", "Electrons between the atoms, as in an electride, count as an atom's unless the density has a maximum there.", "The values leave out spin–orbit coupling."], "values": {"mean_charges_e": {"Au": -0.78, "In": 0.78, "Sn": 0.78}, "mean_basin_volumes_Å3": {"Au": 26.5, "In": 19.2, "Sn": 20.4}}, "structure": {"cell": {"a": 8.984, "c": 5.685}, "sites": [["Au", "2a", 0, 0, 0], ["Au", "8h", 0.2022, 0.3974, 0], ["In", "8h", 0.0972, 0.6971, 0], ["Sn", "2b", 0, 0, 0.5]], "relaxed_in": "r²SCAN", "starting_structure": "a calculated one from the Alexandria database"}, "ground_state": {"method": "r²SCAN", "program": "our DFT code", "energy_above_hull_meV_per_atom": 63, "magnetic_order": "none"}, "run_times": {"this_property": ["Our DFT code, r²SCAN single point with Bader charges (10 atoms, 384 k-points): 27 s on 4 vCPUs (AMD EPYC)."]}}